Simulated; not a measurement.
{"formula": "Ca6Co2Sn7", "space_group": "C2/m", "property": "relaxed structure and formation energy", "method": {"name": "r²SCAN", "program": "dft", "known_error": "On magnetic metals in our tests, it missed measured formation enthalpies by 0.08 eV per atom and volumes by 2% on average. Its competing phases and elements may have used any of our builds. Put on one zero, their energies agreed within 0.13 meV per atom in nine of ten, but about one magnetic run in fifty ended in another state."}, "notes": ["A learned potential took the relaxation's first steps, and DFT finished it. No distortion of lower symmetry was looked for, except any that an order of spins or orbitals brings, so the crystal may be unstable against one.", "The values with spin–orbit coupling rest on a further run, with no atom moved and the spins started along c. All the others leave it out.", "The hull is built from a list of measured and predicted phases of these elements, in the same method. Most of those were relaxed by a learned potential and then loosely by DFT, which in a few left the potential's cell as it was.", "In our tests the cohesive energies of 22 transition metals missed by 0.4 eV per atom on average, and a compound carries its elements' errors in proportion.", "The states at the Fermi level are averaged over about 0.1 eV.", "A label such as Ca1 counts that element's sites, in the structure's order.", "The formation energy is relative to fcc Ca, ferromagnetic fcc Co (lower in r²SCAN than its usual form) and grey Sn.", "Our list of phases has no other structure of this formula, so none was compared.", "r²SCAN puts the magnetic metals Cr, Fe and Co too low in energy beside many of their compounds, so one that has been made can seem unstable, most of all where that element is among its competing phases. In our tests, the formation energies of CoSb, Co₂P, Zr₂Co, HfCo₂, FeGe, FeSi and Cr₃Si lay about 0.1 to 0.2 eV per atom above measured ones, but those of Pt's alloys with Cr or Fe (CrPt₃, FePt, FePt₃ and Fe₃Pt) lay about as far below. r²SCAN puts grey tin, the reference for Sn, about 0.1 eV per atom too far below white tin, the metal (against the real difference in Mehl et al., arXiv:2010.07168). So a metal's formation energy can be about 0.1 eV too high for each Sn atom, as our fit to measured intermetallics also finds, with a wide scatter. That changes its energy above the hull only where elemental Sn is a competing phase.", "r²SCAN can give a metal moments that are too large, or that the real one lacks, and can choose the wrong order."], "values": {"formation_energy_eV_per_atom": -0.548, "energy_above_hull_meV_per_atom": 61, "cohesive_energy_eV_per_atom": 3.53, "band_gap_eV": 0.0, "states_at_fermi_level_per_eV_per_atom": 0.26, "unenhanced_sommerfeld_coefficient_mJ_per_K2_per_mol_of_atoms": 0.6, "density_g_per_cm3": 4.95, "volume_Å3_per_atom": 26.62, "magnetic_order": "antiferromagnetic", "kind_of_order_is_decided_in_this_method": true, "net_moment_μB_per_formula_unit": 0.0, "formation_energy_with_spin_orbit_eV_per_atom": -0.549, "band_gap_with_spin_orbit_eV": 0.0, "states_at_fermi_level_with_spin_orbit_per_eV_per_atom": 0.26, "dimensions_of_bonding": 3, "is_polar": false, "nearest_neighbours_Å": {"Co–Sn": 2.64, "Sn–Sn": 2.89, "Ca–Co": 3.19, "Ca–Sn": 3.24}, "neighbours": {"Ca1": "2 Co at 3.19 Å, 7 Sn (6 at 3.24 to 3.32 and 1 at 3.93 Å) and 3 Ca (1 at 3.74 and 2 at 4.09 Å) [1 more Co at 3.88 Å]", "Ca2": "7 Sn (1 at 3.26, 4 at 3.29 and 2 at 3.37 Å) and 4 Ca (1 at 3.88, 1 at 3.91 and 2 at 3.95 Å)", "Ca3": "2 Co at 3.20 Å, 8 Sn at 3.30 to 3.53 Å and 4 Ca (1 at 3.74, 1 at 3.88 and 2 at 4.09 Å)", "Co": "5 Sn at 2.64 to 2.72 Å and 4 Ca (2 at 3.19 and 2 at 3.20 Å)", "Sn1": "2 Co at 2.64 Å (180° apart), 4 Sn at 3.26 Å and 6 Ca (4 at 3.38 and 2 at 3.93 Å)", "Sn2": "2 Sn at 2.89 and 2.91 Å (103° apart) and 7 Ca at 3.29 to 3.37 Å", "Sn3": "1 Co at 2.67 Å, 1 Sn at 2.89 Å (Co–Sn–Sn 105°) and 7 Ca at 3.24 to 3.32 Å", "Sn4": "3 Co (1 at 2.71 and 2 at 2.72 Å), 4 Sn (2 at 3.26 and 2 at 3.40 Å) and 5 Ca at 3.30 to 3.53 Å"}, "lowest_mixture_of_other_formulas": [{"formula": "CaSn", "space_group": "Cmcm", "share_of_atoms": 0.667, "formation_energy_eV_per_atom": -0.75, "structure_is_from": "the Materials Project"}, {"formula": "CaSn2", "space_group": "R-3m", "share_of_atoms": 0.2, "formation_energy_eV_per_atom": -0.548, "structure_is_by_analogy": true}, {"formula": "Co", "share_of_atoms": 0.133}], "energy_above_that_mixture_meV_per_atom": 61}, "structure": {"cell": {"a": 14.271, "b": 4.554, "c": 12.321, "beta": 94.11}, "sites": [["Ca", "4i", 0.1968, 0, 0.7927], ["Ca", "4i", 0.363, 0, 0.497], ["Ca", "4i", 0.4596, 0, 0.7998], ["Co", "4i", 0.1684, 0, 0.1032], ["Sn", "2a", 0, 0, 0], ["Sn", "4i", 0.0103, 0, 0.6185], ["Sn", "4i", 0.1816, 0, 0.3206], ["Sn", "4i", 0.3381, 0, 0.0181]], "relaxed_in": "r²SCAN", "before_relaxation": {"source": "a calculated one from the Open Quantum Materials Database", "space_group": "C2/m", "cell": {"a": 14.185, "b": 4.617, "c": 12.098, "beta": 93.84}, "sites": [["Ca", "4i", 0.1957, 0, 0.7968], ["Ca", "4i", 0.3637, 0, 0.4976], ["Ca", "4i", 0.4594, 0, 0.8002], ["Co", "4i", 0.165, 0, 0.0963], ["Sn", "2a", 0, 0, 0], ["Sn", "4i", 0.0119, 0, 0.6208], ["Sn", "4i", 0.1832, 0, 0.3126], ["Sn", "4i", 0.3351, 0, 0.0188]]}}, "notes_on_the_results": {"notes": ["Its electrons could fill whole bands, but these overlap the next by at least 1.26 eV."]}, "run_times": {"relaxation_and_ground_state": ["The learned potential PET-OMat, first guess at the structure, which DFT may not use (15 atoms): 9 s on 4 vCPUs (AMD EPYC).", "r²SCAN single point (15 atoms, 24 k-points, spin-polarised): 23 s on 4 vCPUs (AMD EPYC).", "r²SCAN single point, 16 runs: from 10 s (15 atoms, 144 k-points, light settings) to 1.8 min (30 atoms, 144 k-points, spin-polarised) on 16 vCPUs (AMD EPYC), summing to 11 min.", "r²SCAN relaxation, 4 runs (spin-polarised): from 39 s (15 atoms, 96 k-points, 5 steps) to 3.1 min (30 atoms, 144 k-points, 7 steps) on 16 vCPUs (AMD EPYC), summing to 6.1 min.", "r²SCAN single point with band energies (30 atoms, 144 k-points, bands at 105 k-points, spin-polarised): 4.0 min on 16 vCPUs (AMD EPYC).", "r²SCAN single point with density of states (30 atoms, 30 k-points, 240-point k-mesh for the density of states, spin-polarised): 1.8 min on 16 vCPUs (AMD EPYC).", "r²SCAN+SOC single point with density of states (30 atoms, 30 k-points, 240-point k-mesh for the density of states): 5.9 min on 16 vCPUs (AMD EPYC).", "Together these used 7.8 vCPU-hours."]}}